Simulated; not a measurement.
{"subject": "A step of wet etching: the Si–Si bond of SiF₃–SiH₂OH, attacked in water by HF, with 3 further water molecules", "context": "The cluster is a free molecule that stands for one site of silicon, with no lattice to hold it. The etchant is met in dilute HF. Clusters and etchants are crossed systematically, so this needn't be a workable etch, and one step's rate isn't a film's etch rate.", "cluster_smiles": "O[SiH2:2][Si:1](F)(F)F", "etchant_smiles": "[FH:3]", "numbered_atoms": "1 is the centre, 2 leaves it, and 3 or an atom like it attacks. Protons on N, O, S and halogens are free to move, so the names are of the starting forms.", "total_charge": 0, "method": {"search": "A learned potential (OrbMol-v2), with a correction for the solvent that we fitted to DFT, searched at random for the complexes, intermediates and saddles, with protons passing directly or by way of the other molecules. It kept only paths on which the named etchant breaks the named bond, though a water may bind the centre too, and which leave the cluster's other bonds whole. So an attack by another of the molecules, on another bond or on a capping group may be faster. Most of that search ran on a quicker network that we taught to copy the potential, which then refined the lowest. All structures are closed shells, so no path by way of radicals, or of the solid's own electrons and holes, was searched.", "structures_and_vibrations": "B3LYP-D4 in PySCF, in a C-PCM continuum of water with SMD's radii (but at least 2 Å for metals), then converged the lowest candidates, followed each saddle downhill to both its ends by relaxations in short steps, and gave the vibrations, by differences of its forces. Its basis is def2-SVP on H to F, and def2-TZVP on heavier atoms without the main groups' f functions, with diffuse functions on N, chalcogens and halogens. Every structure, vibration and energy here is from DFT or beyond. ", "energies": "Final energies are single points by PySCF, in the def2-TZVPD basis with density fitting, in SMD's continuum of water at 25 °C, with SMD18's radii for Br and I and at least 2 Å for each metal. Elements past Kr have def2's scalar-relativistic core potentials, and there is no other relativity, no spin–orbit coupling and no counterpoise correction. The second continuum is C-PCM, with 1.2 times the van der Waals radii (1.32 Å for H, and at least 2.4 Å for metals) and no surface tensions. The values in a vacuum are on the same structures. There most ions with two or more negative charges don't bind their last electrons, which only the basis holds in. CCSD(T) is a composite estimate of its basis limit in a vacuum, with ωB97M-V's solvation energy added: Hartree–Fock in quadruple zeta, MP2's correlation extrapolated from triple and quadruple zeta (both by PySCF), and Psi4's DLPNO-CCSD(T) less its local MP2 in triple zeta, with its normal cut-offs, but for a tight one on pairs and looser ones on triples. The bases are jun-cc-pV(n+d)Z for H, B to F and Al to Cl, cc-pwCVnZ for the d block, and aug-cc-pwCVnZ less its highest diffuse shell for the heavier p block, with core potentials from Cu on. The d block's outer cores and the heavier p block's d shells are correlated, and other cores are frozen. On 14 small reactions of ours, the local approximation was 0.014 eV (0.6% of their mean size) from canonical CCSD(T) on average, and at most 0.04 eV (3%), and bound every complex a little too weakly.", "charges_and_bond_orders": "Charges, Wiberg's bond orders (both in intrinsic atomic orbitals) and frontier levels are ωB97M-V's in SMD. Atoms are numbered by their lines in that point's own structure, and angles are in degrees.", "free_energies": "A free energy adds to each method's energy the zero-point and thermal terms of a rigid rotor and harmonic oscillator, with Grimme's free-rotor entropy for soft modes, at 1 mol/L. Each state is the lowest arrangement that was found for it, with no symmetry number or entropy of conformers, so values are for one bond. Changes of conformer and of hydrogen bonds, the moves of protons away from an intermediate's centre or within the reactants' and products' complexes, and a metal's uptake of water are all taken to be fast.", "barriers_and_rates": "The barrier is the largest rise in free energy along the path, from the separate reactants, their complex, or any intermediate that is reached before that rise's top. B3LYP-D4, with estimated thermal terms, judges which minima off the path are so reached. But where such a minimum seemed deep enough to raise the barrier, and its way in lay within about 30 kJ/mol of that top, ωB97M-V at 25 °C settles it for all methods. Every method's barrier is along the path that is lowest by ωB97M-V, which needn't be its own lowest. Rates are Eyring's, with no tunnelling or recrossing. The continuum is that of pure water at 25 °C at every temperature, which is a rough stand-in for a hot or concentrated bath, and its own entropy is counted in the energy. Bringing molecules together costs a gas's entropy here, so a barrier from the separate reactants probably grows too fast with temperature, by roughly 15 kJ/mol in 100 K, and these rates give no reliable activation energy."}, "known_errors": "These calculations missed their check against measurements, in every method. On 31 measured rates of molecules in water, ωB97M-V's barriers are 13 kJ/mol (17%) off on average, which is over a hundredfold in rate. It orders 49 of 53 clearly different pairs of molecules' rates rightly, but its differences are about as far off as the measured ones are large. Against 19 etch rates of Si, Ge and their compounds, each taken as one site's barrier, it's 27 kJ/mol (30%) off, and orders only 16 of 21 clear pairs rightly, so it doesn't predict selectivities. Its 22 activation energies are 30 kJ/mol (51%) too low on average. No molecule tested an oxidation, fluoride's attack on Si, or any bond of Si or Ge but Si–O, and nothing tested HfO₂, ZrO₂, a low-k film or any III–V compound but AlN. For Si–Si and Si–H bonds, ωB97M-V's barriers are 4 kJ/mol (5%) off on average against five etch rates of silicon, in baths with no oxidant. In our own tests, three new searches in place of the one, with an earlier and less thorough way of following them up, moved 102 barriers by 4 kJ/mol (6%) on average, 13 of them by over 10, and by at most 26. Converging and vibrating the structures again in a triple-zeta basis on every atom moved 21 smaller cases' barriers by 1.2 kJ/mol (1.4%) on average, and by at most 4. The forces leave out the grid's response. Adding it, on a finer grid, moved 34 structures' free energies by 0.3 kJ/mol on average (0.4% of a typical barrier), and by at most 3.", "separate_reactants": {"about": "The zero of every level is the cluster alone at 1 mol/L, and the etchant together with its waters at 1 mol/L, each in the continuum.", "cluster": {"centre": "Si3", "centre's_charge": 1.65, "centre's_neighbours": [{"atoms": "Si3–Si2", "group": "SiH₂(O), which leaves", "length_ang": 2.35, "bond_order": 0.88, "charge": 0.85}, {"atoms": "Si3–F4", "group": "F", "length_ang": 1.604, "bond_order": 0.65, "charge": -0.58, "hydrogen_bonds_accepted": 0, "angle_from_the_leaving_atom": 114}, {"atoms": "Si3–F5", "group": "F", "length_ang": 1.604, "bond_order": 0.64, "charge": -0.58, "hydrogen_bonds_accepted": 0, "angle_from_the_leaving_atom": 114}, {"atoms": "Si3–F6", "group": "F", "length_ang": 1.605, "bond_order": 0.64, "charge": -0.58, "hydrogen_bonds_accepted": 0, "angle_from_the_leaving_atom": 113}], "highest_filled_eV": -10.71, "lowest_empty_eV": 0.582}, "etchant_with_its_waters": {"molecules": "HF + 3 H₂O", "highest_filled_eV": -11.694}}, "mechanism": "associative: the centre takes a new group, and the bond breaks afterwards", "lowest_path_found": [{"point": "the reactants' complex", "molecules": "Si₂H₃OF₃ + HF + 3 H₂O", "free_energy_at_25_C_kJ_per_mol": {"ωB97M-V": 23.3, "PBE0-D3(BJ)": 18.1, "r²SCAN-D4": 17.2, "LC-ωPBE-D3(BJ)": 22.3, "CCSD(T)": 26.0, "ωB97M-V in C-PCM": 24.5}, "energy_without_thermal_terms_by_ωB97M-V_kJ_per_mol": -29.8, "centre": "Si3", "centre's_charge": 1.64, "centre's_neighbours": [{"atoms": "Si3–Si2", "group": "SiH₂(O), which leaves", "length_ang": 2.351, "bond_order": 0.88, "charge": 0.83}, {"atoms": "Si3–F4", "group": "F", "length_ang": 1.604, "bond_order": 0.64, "charge": -0.58, "hydrogen_bonds_accepted": 0, "angle_from_the_leaving_atom": 113}, {"atoms": "Si3–F5", "group": "F", "length_ang": 1.604, "bond_order": 0.64, "charge": -0.58, "hydrogen_bonds_accepted": 0, "angle_from_the_leaving_atom": 114}, {"atoms": "Si3–F6", "group": "F", "length_ang": 1.605, "bond_order": 0.64, "charge": -0.58, "hydrogen_bonds_accepted": 0, "angle_from_the_leaving_atom": 114}]}, {"point": "saddle 1", "what": "Between the two ends of its descents, Si3–F7 forms, Si3–O10 forms and H14 moves from F7 to O8.", "unstable_mode_per_cm": "149i", "that_mode_mostly_changes": ["Si3–F7", "O8–H14", "F7–H14"], "free_energy_at_25_C_kJ_per_mol": {"ωB97M-V": 50.5, "PBE0-D3(BJ)": 58.7, "r²SCAN-D4": 46.8, "LC-ωPBE-D3(BJ)": 53.4, "CCSD(T)": 65.7, "ωB97M-V in C-PCM": 58.0}, "energy_without_thermal_terms_by_ωB97M-V_kJ_per_mol": -3.8, "centre": "Si3", "centre's_charge": 1.63, "centre's_neighbours": [{"atoms": "Si3–Si2", "group": "SiH₂(O), which leaves", "length_ang": 2.364, "bond_order": 0.87, "charge": 0.73}, {"atoms": "Si3–F4", "group": "F", "length_ang": 1.677, "bond_order": 0.53, "charge": -0.63, "hydrogen_bonds_accepted": 0, "angle_from_the_leaving_atom": 93}, {"atoms": "Si3–F5", "group": "F", "length_ang": 1.65, "bond_order": 0.57, "charge": -0.61, "hydrogen_bonds_accepted": 0, "angle_from_the_leaving_atom": 161}, {"atoms": "Si3–F6", "group": "F", "length_ang": 1.655, "bond_order": 0.55, "charge": -0.62, "hydrogen_bonds_accepted": 0, "angle_from_the_leaving_atom": 100}, {"atoms": "Si3–F7", "group": "FH", "length_ang": 2.264, "bond_order": 0.18, "charge": -0.55, "hydrogen_bonds_accepted": 0, "angle_from_the_leaving_atom": 83}, {"atoms": "Si3–O10", "group": "OH₂", "length_ang": 1.937, "bond_order": 0.38, "charge": -0.7, "hydrogen_bonds_accepted": 0, "angle_from_the_leaving_atom": 90}], "other_changing_bonds": [{"atoms": "F7–H14", "length_ang": 1.093, "bond_order": 0.45}, {"atoms": "O8–H14", "length_ang": 1.267, "bond_order": 0.36}]}, {"point": "intermediate 1", "what": "an adduct", "molecules": "Si₂H₅O₂F₄⁻ + H₃O⁺ + H₂O", "free_energy_at_25_C_kJ_per_mol": {"ωB97M-V": 29.1, "PBE0-D3(BJ)": 38.1, "r²SCAN-D4": 28.1, "LC-ωPBE-D3(BJ)": 33.7, "CCSD(T)": 46.4, "ωB97M-V in C-PCM": 44.7}, "energy_without_thermal_terms_by_ωB97M-V_kJ_per_mol": -41.7, "centre": "Si3", "centre's_charge": 1.69, "centre's_neighbours": [{"atoms": "Si3–Si2", "group": "SiH₂(O), which leaves", "length_ang": 2.384, "bond_order": 0.82, "charge": 0.65}, {"atoms": "Si3–F4", "group": "F", "length_ang": 1.68, "bond_order": 0.54, "charge": -0.64, "hydrogen_bonds_accepted": 0, "angle_from_the_leaving_atom": 172}, {"atoms": "Si3–F5", "group": "F", "length_ang": 1.683, "bond_order": 0.52, "charge": -0.64, "hydrogen_bonds_accepted": 0, "angle_from_the_leaving_atom": 94}, {"atoms": "Si3–F6", "group": "F", "length_ang": 1.74, "bond_order": 0.45, "charge": -0.61, "hydrogen_bonds_accepted": 1, "angle_from_the_leaving_atom": 95}, {"atoms": "Si3–F7", "group": "F", "length_ang": 1.709, "bond_order": 0.49, "charge": -0.64, "hydrogen_bonds_accepted": 0, "angle_from_the_leaving_atom": 86}, {"atoms": "Si3–O9", "group": "OH₂", "length_ang": 2.066, "bond_order": 0.29, "charge": -0.7, "hydrogen_bonds_accepted": 0, "angle_from_the_leaving_atom": 90}]}, {"point": "saddle 2", "what": "Between the two ends of its descents, Si3–Si2 breaks, H15 moves from O1 to O8, H18 moves from O9 to O10 and H19 moves from O10 to Si2.", "unstable_mode_per_cm": "68i", "that_mode_mostly_changes": ["Si2–Si3", "Si2–H19"], "free_energy_at_25_C_kJ_per_mol": {"ωB97M-V": 80.5, "PBE0-D3(BJ)": 98.7, "r²SCAN-D4": 88.6, "LC-ωPBE-D3(BJ)": 105.0, "CCSD(T)": 96.8, "ωB97M-V in C-PCM": 91.6}, "energy_without_thermal_terms_by_ωB97M-V_kJ_per_mol": 15.4, "centre": "Si3", "centre's_charge": 2.04, "centre's_neighbours": [{"atoms": "Si3–Si2", "group": "SiH₂(O), which leaves", "length_ang": 3.472, "bond_order": 0.1, "charge": 0.16}, {"atoms": "Si3–F4", "group": "F", "length_ang": 1.619, "bond_order": 0.6, "charge": -0.6, "hydrogen_bonds_accepted": 0, "angle_from_the_leaving_atom": 171}, {"atoms": "Si3–F5", "group": "F", "length_ang": 1.651, "bond_order": 0.56, "charge": -0.61, "hydrogen_bonds_accepted": 0, "angle_from_the_leaving_atom": 71}, {"atoms": "Si3–F6", "group": "F", "length_ang": 1.647, "bond_order": 0.59, "charge": -0.61, "hydrogen_bonds_accepted": 0, "angle_from_the_leaving_atom": 79}, {"atoms": "Si3–F7", "group": "F", "length_ang": 1.647, "bond_order": 0.57, "charge": -0.61, "hydrogen_bonds_accepted": 0, "angle_from_the_leaving_atom": 88}, {"atoms": "Si3–O9", "group": "OH₂", "length_ang": 1.798, "bond_order": 0.49, "charge": -0.71, "hydrogen_bonds_accepted": 0, "angle_from_the_leaving_atom": 80}], "other_changing_bonds": [{"atoms": "Si2–H19", "length_ang": 2.614, "bond_order": 0.06}, {"atoms": "O9–H18", "length_ang": 1.028, "bond_order": 0.64}, {"atoms": "O10–H18", "length_ang": 1.54, "bond_order": 0.18}]}, {"point": "the products' complex", "molecules": "SiHOF₄⁻ + SiH₄O + H₃O⁺ + H₂O", "free_energy_at_25_C_kJ_per_mol": {"ωB97M-V": -122.5, "PBE0-D3(BJ)": -104.8, "r²SCAN-D4": -126.9, "LC-ωPBE-D3(BJ)": -110.9, "CCSD(T)": -114.6, "ωB97M-V in C-PCM": -114.6}, "energy_without_thermal_terms_by_ωB97M-V_kJ_per_mol": -180.7, "centre": "Si3", "centre's_charge": 2.06, "centre's_neighbours": [{"atoms": "Si3–Si2", "group": "SiH₃(O), which leaves", "length_ang": 4.418, "bond_order": 0, "charge": 1.03}, {"atoms": "Si3–F4", "group": "F", "length_ang": 1.635, "bond_order": 0.59, "charge": -0.59, "hydrogen_bonds_accepted": 0}, {"atoms": "Si3–F5", "group": "F", "length_ang": 1.683, "bond_order": 0.54, "charge": -0.64, "hydrogen_bonds_accepted": 0}, {"atoms": "Si3–F6", "group": "F", "length_ang": 1.63, "bond_order": 0.6, "charge": -0.6, "hydrogen_bonds_accepted": 0}, {"atoms": "Si3–F7", "group": "F", "length_ang": 1.712, "bond_order": 0.48, "charge": -0.61, "hydrogen_bonds_accepted": 1}, {"atoms": "Si3–O9", "group": "OH", "length_ang": 1.665, "bond_order": 0.69, "charge": -0.88, "hydrogen_bonds_accepted": 1}]}], "barrier": {"at_25_C_kJ_per_mol": {"ωB97M-V": 83.1, "PBE0-D3(BJ)": 99.8, "r²SCAN-D4": 96.0, "LC-ωPBE-D3(BJ)": 105.9, "CCSD(T)": 96.8, "ωB97M-V in C-PCM": 91.6}, "range_over_the_methods_kJ_per_mol": 22.8, "that_range_as_percent_of_ωB97M-V's_barrier": 27, "by_ωB97M-V_it_runs": "from intermediate 2, a side well that is reached more easily than that top, to saddle 2", "its_parts_by_ωB97M-V_kJ_per_mol": {"energy_in_a_vacuum": 124.7, "the_continuum": -41.7, "zero_point_energy": -1.6, "thermal_enthalpy": -1.4, "minus_T_times_entropy": 3.1}, "the_same_rise_by_the_structures'_B3LYP-D4_kJ_per_mol": 108.4}, "rates": [{"celsius": 25, "barrier_by_ωB97M-V_kJ_per_mol": 83.1, "log10_of_the_rate_per_second_with_1_mol_per_L_of_etchant": {"ωB97M-V": -1.8, "PBE0-D3(BJ)": -4.7, "r²SCAN-D4": -4.0, "LC-ωPBE-D3(BJ)": -5.8, "CCSD(T)": -4.2, "ωB97M-V in C-PCM": -3.3}, "log10_of_the_dilute_rate_constant_from_the_separate_reactants_by_ωB97M-V_L_per_mol_s": -1.3}, {"celsius": 80, "barrier_by_ωB97M-V_kJ_per_mol": 91.3, "log10_of_the_rate_per_second_with_1_mol_per_L_of_etchant": {"ωB97M-V": -0.6, "PBE0-D3(BJ)": -3.3, "r²SCAN-D4": -1.8, "LC-ωPBE-D3(BJ)": -4.3, "CCSD(T)": -3.0, "ωB97M-V in C-PCM": -2.3}}], "other_minima": [{"point": "intermediate 2", "what": "an adduct", "molecules": "Si₂H₃OF₄⁻ + H₃O⁺ + 2 H₂O", "free_energy_at_25_C_kJ_per_mol": {"ωB97M-V": -2.6, "PBE0-D3(BJ)": -1.1, "r²SCAN-D4": -7.4, "LC-ωPBE-D3(BJ)": -0.8, "CCSD(T)": 7.0, "ωB97M-V in C-PCM": 10.3}, "energy_without_thermal_terms_by_ωB97M-V_kJ_per_mol": -67.6, "centre": "Si3", "centre's_charge": 1.68, "centre's_neighbours": [{"atoms": "Si3–Si2", "group": "SiH₂(O), which leaves", "length_ang": 2.347, "bond_order": 0.87, "charge": 0.73}, {"atoms": "Si3–F4", "group": "F", "length_ang": 1.64, "bond_order": 0.6, "charge": -0.6, "hydrogen_bonds_accepted": 0, "angle_from_the_leaving_atom": 125}, {"atoms": "Si3–F5", "group": "F", "length_ang": 1.652, "bond_order": 0.57, "charge": -0.59, "hydrogen_bonds_accepted": 1, "angle_from_the_leaving_atom": 122}, {"atoms": "Si3–F6", "group": "F", "length_ang": 1.704, "bond_order": 0.5, "charge": -0.65, "hydrogen_bonds_accepted": 0, "angle_from_the_leaving_atom": 89}, {"atoms": "Si3–F7", "group": "F", "length_ang": 1.731, "bond_order": 0.47, "charge": -0.62, "hydrogen_bonds_accepted": 1, "angle_from_the_leaving_atom": 92}]}], "net_reaction": {"about": "That bond's reaction with the neutral reagent, between separate molecules in the continuum with no explicit water, each at 1 mol/L but for water, which is pure. Against eight measured equilibria, ωB97M-V's net reactions are 28 kJ/mol (109%) too favourable for the four in which HF replaces a borate's OH, and 6 (47%) off on average for the rest. Against the NBS tables (Wagman et al., J. Phys. Chem. Ref. Data 11, Suppl. 2, 1982), ωB97M-V in SMD hydrates a lone HF 14 kJ/mol (43%) too weakly, and a water 4 kJ/mol (16%) too strongly, which by itself makes the side with HF too high.", "smiles": "F + O[SiH2][Si](F)(F)F >> F[Si](F)(F)F + O[SiH3]", "free_energy_at_25_C_kJ_per_mol": {"ωB97M-V": -141.5, "PBE0-D3(BJ)": -123.0, "r²SCAN-D4": -142.5, "LC-ωPBE-D3(BJ)": -125.7, "CCSD(T)": -144.5, "ωB97M-V in C-PCM": -143.5}, "energy_without_thermal_terms_by_ωB97M-V_kJ_per_mol": -134.5}, "other_saddles_or_held_points": {"about": "These are the structures' own B3LYP-D4 energies, with no thermal terms, above the reactants' complex. None is on the paths above.", "list": [{"between": ["the reactants' complex", "intermediate 2"], "is_a_saddle": true, "energy_kJ_per_mol": 5.8, "changing_bonds_ang": ["Si–F 2.50", "F–H 1.15", "O–H 1.20"]}, {"between": ["the reactants' complex", "an adduct"], "is_a_saddle": true, "energy_kJ_per_mol": 8.5, "changing_bonds_ang": ["Si–O 2.27"]}, {"between": ["intermediate 1", "an adduct"], "is_a_saddle": true, "energy_kJ_per_mol": 59.3, "changing_bonds_ang": ["O–H 1.15", "O–H 1.37", "O–H 1.27", "O–H 1.09"]}, {"between": ["the products' complex", "an intermediate with the bond broken and a new group on the centre"], "is_a_saddle": true, "energy_kJ_per_mol": 60.9, "changing_bonds_ang": ["Si–H 2.22", "O–H 1.03", "O–H 1.22", "O–H 1.19"]}, {"between": ["intermediate 1", "an intermediate with the bond broken and a new group on the centre"], "is_a_saddle": true, "energy_kJ_per_mol": 84.0, "changing_bonds_ang": ["Si–Si 3.32", "O–H 1.45", "O–H 1.06"]}, {"between": ["the products' complex", "an adduct"], "is_a_saddle": true, "energy_kJ_per_mol": 95.8, "changing_bonds_ang": ["Si–Si 3.37"]}, {"between": ["an intermediate with the bond broken and a new group on the centre", "an adduct"], "is_a_saddle": true, "energy_kJ_per_mol": 95.9, "changing_bonds_ang": ["Si–Si 3.46"]}, {"between": ["the products' complex", "intermediate 2"], "is_a_saddle": true, "energy_kJ_per_mol": 106.0, "changing_bonds_ang": ["Si–Si 3.25", "Si–H 2.29", "Si–O 1.90", "O–H 1.02"]}]}, "starts_in_the_search": 7846, "series": ["SiF₃ bound to a substituted Si, in which what changes is the group that leaves", "SiF₃–SiH₂OH with each etchant"], "structures_ang": {"the separate cluster": ["O 0.726 1.926 -0.126", "Si 1.017 0.336 0.210", "Si -0.917 -0.915 -0.255", "F -1.420 -0.778 -1.772", "F -0.752 -2.492 -0.010", "F -2.179 -0.480 0.635", "H 0.068 2.417 0.393", "H 1.367 0.093 1.629", "H 2.088 -0.108 -0.704"], "the reactants' complex": ["O -1.671 -0.222 0.733", "Si -1.210 0.937 1.807", "Si 1.035 1.501 1.392", "F 1.315 1.912 -0.133", "F 2.078 0.322 1.700", "F 1.558 2.745 2.262", "F 0.584 0.066 -2.848", "O 0.082 -2.356 0.386", "O -1.894 0.438 -1.790", "O 1.836 -1.255 -1.283", "H -1.777 0.041 -0.237", "H -1.287 0.374 3.170", "H -2.001 2.185 1.689", "H 0.459 -2.570 1.254", "H 1.206 -1.691 -0.636", "H -0.588 -1.657 0.563", "H -2.141 1.369 -1.903", "H -1.007 0.352 -2.205", "H 2.295 -1.980 -1.737", "H 1.128 -0.510 -2.184"], "saddle 1": ["O -1.164 -1.370 2.252", "Si -0.101 -1.637 0.967", "Si -0.552 -0.082 -0.755", "F -2.177 0.012 -0.353", "F -0.626 1.329 -1.608", "F -0.711 -1.107 -2.045", "F -0.194 1.431 0.891", "O -1.623 1.188 2.747", "O 2.117 1.058 -3.350", "O 1.350 0.138 -1.047", "H -1.152 -2.004 2.986", "H 1.297 -1.571 1.482", "H -0.315 -3.034 0.494", "H -0.879 1.393 1.742", "H -1.623 0.190 2.741", "H -2.533 1.466 2.552", "H 1.973 -0.559 -0.783", "H 2.943 0.645 -3.650", "H 2.310 2.009 -3.321", "H 1.662 0.507 -1.943"], "intermediate 1": ["O 1.107 0.448 1.830", "Si 1.640 -0.674 0.643", "Si 1.129 0.010 -1.583", "F 0.637 0.305 -3.163", "F 2.615 0.762 -1.829", "F 0.331 1.485 -1.119", "F 1.644 -1.551 -2.050", "O -0.898 1.785 1.120", "O -0.741 -0.849 -1.403", "O -2.508 -0.171 0.605", "H 1.275 0.253 2.766", "H 1.033 -1.986 1.025", "H 3.106 -0.839 0.882", "H -1.631 1.087 1.012", "H -0.109 1.278 1.569", "H -0.543 1.901 0.194", "H -0.711 -1.819 -1.442", "H -1.356 -0.616 -0.663", "H -2.613 -0.830 1.312", "H -3.407 0.023 0.292"], "saddle 2": ["O 1.600 0.306 1.563", "Si 2.092 -0.124 -0.219", "Si -0.961 -1.431 -1.233", "F -2.404 -2.124 -1.475", "F -0.649 -1.941 0.306", "F 0.076 -2.566 -1.824", "F -0.808 -0.559 -2.621", "O -0.977 0.450 2.084", "O -1.503 0.113 -0.487", "O -0.286 2.175 -1.367", "H 2.102 -0.038 2.322", "H 2.597 -1.517 0.101", "H 3.439 0.563 -0.098", "H -1.253 1.305 2.456", "H 0.624 0.341 1.813", "H -1.309 -0.225 2.700", "H -1.407 0.203 0.508", "H -1.141 0.980 -0.904", "H 0.575 1.699 -1.319", "H -0.407 2.388 -2.307"], "the products' complex": ["O -0.992 -0.012 -1.474", "Si -2.632 -0.022 -1.155", "Si 0.380 1.696 1.583", "F -1.226 1.676 1.278", "F 0.080 1.851 3.231", "F 1.126 3.145 1.562", "F 0.656 1.559 -0.101", "O 0.681 -1.970 -1.632", "O 1.234 0.283 1.796", "O 2.368 -1.350 0.027", "H -0.420 0.634 -0.994", "H -3.225 -0.875 -2.208", "H -2.913 -0.605 0.178", "H 1.449 -1.699 -0.883", "H -0.039 -1.249 -1.604", "H 0.266 -2.810 -1.367", "H 1.317 -0.019 2.714", "H 1.963 -0.710 0.680", "H -3.172 1.354 -1.231", "H 3.100 -0.876 -0.400"], "intermediate 2": ["O -0.052 0.231 -2.035", "Si 1.277 -0.762 -1.705", "Si 1.029 -1.706 0.430", "F 0.990 -3.317 0.736", "F 0.876 -0.783 1.791", "F 2.724 -1.713 0.606", "F -0.695 -1.732 0.275", "O -2.611 0.050 0.957", "O 0.773 2.035 1.495", "O -1.123 1.758 -0.210", "H -0.114 0.630 -2.918", "H 1.345 -1.817 -2.754", "H 2.509 0.059 -1.816", "H -2.029 -0.720 0.776", "H -3.448 -0.142 0.505", "H -1.798 1.130 0.254", "H 0.525 2.548 2.282", "H 0.905 1.121 1.811", "H -0.373 1.924 0.475", "H -0.713 1.208 -0.956"]}, "run_times": ["search by a learned potential (OrbMol-v2) plus a model of solvation, 2 runs (11 to 20 atoms): 238 to 1,107 s each on 16 vCPUs (AMD EPYC).", "convergence of saddles, with the descents to their ends, by B3LYP-D4 in C-PCM water, in PySCF, 15 runs (20 atoms): 56 to 1,376 s each on 8 vCPUs (AMD EPYC, Intel Xeon).", "relaxation of the lowest candidates by B3LYP-D4 in C-PCM water, in PySCF, 6 runs (20 atoms): 174 to 370 s each on 8 vCPUs (AMD EPYC, Intel Xeon).", "vibrations by B3LYP-D4 in C-PCM water, in PySCF, 6 runs (20 atoms): 283 to 529 s each on 16 vCPUs (AMD EPYC, Intel Xeon).", "def2-TZVPD single points in PySCF, in four functionals in SMD water, and in ωB97M-V also in C-PCM and a vacuum, 15 runs (2 to 20 atoms): 11 to 788 s each on 4 vCPUs (AMD EPYC, Intel Xeon).", "search by a learned potential (OrbMol-v2) plus a model of solvation, 4 runs (2 to 9 atoms): 11 to 172 s each on 4 vCPUs (AMD EPYC, Intel Xeon).", "relaxation of the lowest candidates by B3LYP-D4 in C-PCM water, in PySCF, 5 runs (2 to 11 atoms): 12 to 117 s each on 4 vCPUs (AMD EPYC, Intel Xeon).", "vibrations by B3LYP-D4 in C-PCM water, in PySCF, 5 runs (2 to 11 atoms): 7 to 118 s each on 4 vCPUs (AMD EPYC)."]}